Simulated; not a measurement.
{"formula": "PbTeO3", "space_group": "P4_1", "property": "Bader charges", "method": {"name": "r²SCAN, with Bader's analysis of the density", "program": "our DFT code", "known_error": "In our tests on over 100 crystals, our DFT code's and VASP's mean charges of an element differed by 0.01 e in the median, and by about 0.3 e at most, in perchlorates, where our DFT code's match a calculation with all the electrons."}, "notes": ["A Bader charge is not an oxidation state: in a salt it's usually smaller, and in an alloy it also counts how the atoms share the space.", "Our own script averages the atoms' charges, and gives any maximum of the density on a bond between two like atoms of a non-metal or metalloid to those atoms.", "The values leave out spin–orbit coupling.", "The remaining notes are on the crystal's structure and ground state.", "The gap in r²SCAN is typically 20 to 30% too narrow, by our tests.", "With spin–orbit coupling a gap in r²SCAN is usually too narrow, so it needn't be nearer the real one than the gap without."], "values": {"mean_charges_e": {"Pb": 1.45, "Te": 2.29, "O": -1.24}, "mean_basin_volumes_Å3": {"Pb": 22.4, "Te": 19.1, "O": 14.9}}, "structure": {"cell": {"a": 5.363, "c": 11.998}, "sites": [["Pb", "4a", 0.2442, 0.2441, 0], ["Te", "4a", 0.2497, 0.2562, 0.4913], ["O", "4a", 0.018, 0.6143, 0.3387], ["O", "4a", 0.0634, 0.8801, 0.9521], ["O", "4a", 0.1215, 0.4773, 0.5976]], "relaxed_in": "r²SCAN", "starting_structure": "a calculated one from the Materials Project"}, "ground_state": {"method": "r²SCAN", "program": "our DFT code", "energy_above_hull_meV_per_atom": 0, "magnetic_order": "none"}, "run_times": {"this_property": ["Our DFT code, r²SCAN single point with Bader charges (20 atoms, 128 k-points): 39 s on 4 vCPUs (AMD EPYC)."]}}